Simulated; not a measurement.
{"formula": "Zr5Ru6Ga", "space_group": "Immm", "property": "relaxed structure and formation energy", "method": {"name": "r²SCAN", "program": "dft", "known_error": "On alloys and other crystals with few anions or none in our tests, it missed measured formation enthalpies by 0.05 eV per atom and volumes by 1.5% on average. Its competing phases and elements may have used any of our builds. Put on one zero, their energies agreed within 0.13 meV per atom in nine of ten, but about one magnetic run in fifty ended in another state."}, "notes": ["A learned potential took the relaxation's first steps, and DFT finished it. No distortion of lower symmetry was looked for, except any that an order of spins or orbitals brings, so the crystal may be unstable against one.", "The hull is built from a list of measured and predicted phases of these elements, in the same method. Most of those were relaxed by a learned potential and then loosely by DFT, which in a few left the potential's cell as it was.", "In our tests the cohesive energies of 22 transition metals missed by 0.4 eV per atom on average, and a compound carries its elements' errors in proportion.", "The states at the Fermi level are averaged over about 0.1 eV.", "A label such as Zr1 counts that element's sites, in the structure's order.", "The formation energy is relative to ω-Zr (lower in r²SCAN than its usual form), hcp Ru and α-Ga.", "Our list of phases has no other structure of this formula, so none was compared."], "values": {"formation_energy_eV_per_atom": -0.696, "energy_above_hull_meV_per_atom": 0, "cohesive_energy_eV_per_atom": 6.45, "band_gap_eV": 0.0, "states_at_fermi_level_per_eV_per_atom": 0.21, "unenhanced_sommerfeld_coefficient_mJ_per_K2_per_mol_of_atoms": 0.49, "density_g_per_cm3": 9.39, "volume_Å3_per_atom": 16.69, "magnetic_order": "none", "dimensions_of_bonding": 3, "is_polar": false, "nearest_neighbours_Å": {"Zr–Ru": 2.7, "Ru–Ga": 2.79}, "neighbours": {"Zr1": "8 Ru (4 at 2.77 and 4 at 2.79 Å), 2 Ga at 3.23 Å and 4 Zr at 3.24 Å", "Zr2": "8 Ru (2 at 2.70, 4 at 2.79 and 2 at 2.90 Å), 2 Ga at 3.12 Å and 4 Zr (2 at 3.23 and 2 at 3.28 Å)", "Zr3": "8 Ru (2 at 2.76, 4 at 2.78 and 2 at 2.81 Å) and 6 Zr (2 at 3.23, 2 at 3.24 and 2 at 3.28 Å)", "Ru1": "6 Zr (2 at 2.70, 2 at 2.77 and 2 at 2.81 Å), 2 Ga at 2.80 Å and 6 Ru (1 at 3.18, 4 at 3.21 and 1 at 3.28 Å)", "Ru2": "7 Zr at 2.76 to 2.90 Å, 1 Ga at 2.79 Å and 6 Ru (2 at 3.21, 3 at 3.22 and 1 at 3.24 Å)", "Ga": "8 Ru (4 at 2.79 and 4 at 2.80 Å) and 6 Zr (4 at 3.12 and 2 at 3.23 Å)"}, "lowest_mixture_of_other_formulas": [{"formula": "Zr3Ru4Ga", "space_group": "R-3m", "share_of_atoms": 0.667, "formation_energy_eV_per_atom": -0.683, "structure_is_by_analogy": true}, {"formula": "ZrRu", "space_group": "Pm-3m", "share_of_atoms": 0.333, "formation_energy_eV_per_atom": -0.72, "structure_is_from": "the Materials Project"}], "energy_above_that_mixture_meV_per_atom": 0}, "structure": {"cell": {"a": 4.541, "b": 6.46, "c": 13.654}, "sites": [["Zr", "2a", 0, 0, 0], ["Zr", "4i", 0, 0, 0.3431], ["Zr", "4j", 0.5, 0, 0.1695], ["Ru", "4h", 0, 0.254, 0.5], ["Ru", "8l", 0, 0.2495, 0.1666], ["Ga", "2d", 0.5, 0, 0.5]], "relaxed_in": "r²SCAN", "before_relaxation": {"source": "a guess, made by putting other elements into another crystal's structure, and relaxing or resizing it with learned potentials", "space_group": "Immm", "cell": {"a": 4.554, "b": 6.448, "c": 13.661}, "sites": [["Zr", "2a", 0, 0, 0], ["Zr", "4i", 0, 0, 0.3421], ["Zr", "4j", 0.5, 0, 0.1683], ["Ru", "4h", 0, 0.25, 0.5], ["Ru", "8l", 0, 0.2513, 0.1653], ["Ga", "2d", 0.5, 0, 0.5]]}}, "notes_on_the_results": {"notes": ["The relaxed crystal is itself among the listed phases, one built by analogy with a form of MgZr₅Ru₆.", "No lower state came from starting with parallel spins."]}, "run_times": {"relaxation_and_ground_state": ["The learned potential PET-MAD, first guess at the structure, which DFT may not use (12 atoms): 12 s on 4 vCPUs (AMD EPYC).", "r²SCAN single point, 4 runs (12 atoms): from 13 s (160 k-points, light settings) to 32 s (160 k-points, spin-polarised, light settings) on 4 vCPUs, summing to 93 s.", "r²SCAN single point (12 atoms, 480 k-points): 9 s on 16 vCPUs (AMD EPYC).", "r²SCAN relaxation, 2 runs (12 atoms): 12 s (192 k-points, 5 steps) and 15 s (480 k-points, 4 steps) on 16 vCPUs (AMD EPYC).", "r²SCAN single point with band energies (12 atoms, 240 k-points, bands at 193 k-points): 14 s on 16 vCPUs (AMD EPYC).", "Together these used 20 vCPU-minutes."]}}